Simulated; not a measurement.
{"formula": "Li2LaSbSe4", "space_group": "Imma", "property": "relaxed structure and formation energy", "method": {"name": "r²SCAN+rVV10", "program": "dft"}, "notes": ["A learned potential took the relaxation's first steps, and DFT finished it. No distortion of lower symmetry was looked for, except any that an order of spins or orbitals brings, so the crystal may be unstable against one.", "The values with spin–orbit coupling rest on a further run, with no atom moved. All the others leave it out.", "The hull is built from a list of measured and predicted phases of these elements, in the same method. Most of those were relaxed by a learned potential and then loosely by DFT, which in a few left the potential's cell as it was.", "A label such as Li1 counts that element's sites, in the structure's order.", "The formation energy is relative to bcc Li, double hcp La, rhombohedral Sb and trigonal Se.", "Our list of phases has no other structure of this formula, so none was compared.", "The gap in r²SCAN+rVV10 is typically 20 to 30% too narrow, by our tests."], "values": {"formation_energy_eV_per_atom": -1.323, "energy_above_hull_meV_per_atom": 40, "cohesive_energy_eV_per_atom": 3.96, "band_gap_eV": 1.41, "gap_is_direct": false, "least_direct_gap_eV": 1.99, "density_g_per_cm3": 5.02, "volume_Å3_per_atom": 24.42, "magnetic_order": "none", "formation_energy_with_spin_orbit_eV_per_atom": -1.319, "band_gap_with_spin_orbit_eV": 1.35, "least_direct_gap_with_spin_orbit_eV": 1.93, "dimensions_of_bonding": 3, "is_polar": false, "nearest_neighbours_Å": {"Li–Se": 2.8, "Sb–Se": 2.89, "La–Se": 2.98}, "neighbours": {"Li1": "6 Se (2 at 2.80 and 4 at 2.84 Å) [LiSe₆ octahedron, angles 85 to 95°]", "Li2": "6 Se (2 at 2.90 and 4 at 2.92 Å) [LiSe₆ octahedron, angles 87 to 93°]", "La": "6 Se (4 at 2.98 and 2 at 2.99 Å) [LaSe₆ octahedron]", "Sb": "6 Se (2 at 2.89 and 4 at 2.90 Å) [SbSe₆ octahedron, angles 87 to 93°]", "Se1": "3 Li (1 at 2.80 and 2 at 2.92 Å), 2 Sb at 2.90 Å and 1 La at 2.99 Å", "Se2": "3 Li (2 at 2.84 and 1 at 2.90 Å), 1 Sb at 2.89 Å and 2 La at 2.98 Å"}, "lowest_mixture_of_other_formulas": [{"formula": "LiSbSe2", "space_group": "C2/c", "share_of_atoms": 0.367, "formation_energy_eV_per_atom": -0.719, "structure_is_by_analogy": true}, {"formula": "La10Se19", "space_group": "P4_2/n", "share_of_atoms": 0.362, "formation_energy_eV_per_atom": -2.102, "structure_is_from": "the Materials Project"}, {"formula": "Li2Se", "space_group": "Fm-3m", "share_of_atoms": 0.237, "formation_energy_eV_per_atom": -1.42, "structure_is_from": "the Materials Project"}, {"formula": "Sb", "share_of_atoms": 0.033}], "energy_above_that_mixture_meV_per_atom": 40}, "structure": {"cell": {"a": 8.085, "b": 8.353, "c": 11.573}, "sites": [["Li", "4a", 0, 0, 0], ["Li", "4c", 0.25, 0.25, 0.25], ["La", "4b", 0, 0, 0.5], ["Sb", "4d", 0.25, 0.25, 0.75], ["Se", "8h", 0, 0.0016, 0.7581], ["Se", "8i", 0.2377, 0.25, 0.9994]], "relaxed_in": "r²SCAN+rVV10", "before_relaxation": {"source": "a calculated one from the Alexandria database", "space_group": "Imma", "cell": {"a": 8.153, "b": 8.417, "c": 11.658}, "sites": [["Li", "4a", 0, 0, 0], ["Li", "4c", 0.25, 0.25, 0.25], ["La", "4b", 0, 0, 0.5], ["Sb", "4d", 0.25, 0.25, 0.75], ["Se", "8h", 0, 0.0019, 0.7576], ["Se", "8i", 0.2391, 0.25, 0.9995]]}}, "notes_on_the_results": {"notes": ["Through its 6 Se, Li1 shares edges with 6 Li, 2 La and 4 Sb, and corners with 6 La. Through its 6 Se, Li2 shares edges with 6 Li, 4 La and 2 Sb, and corners with 6 Sb. Through its 6 Se, La shares edges with 6 Li, 2 La and 4 Sb, and corners with 6 Li. Through its 6 Se, Sb shares edges with 6 Li, 4 La and 2 Sb, and corners with 6 Li.", "No moments survive from a start with parallel spins.", "The band gap is indirect, from the zone-boundary point k = (0, 0, 1) to the zone-boundary point k = (0, 0.5, 0.5). The least direct gap lies at the zone-boundary point k = (0, 0.5, 0.5). Here k is in the reciprocal axes of the conventional cell."], "on_the_method": {"known_error": "On compounds with a large volume per atom in our tests, it missed measured formation enthalpies by 0.06 eV per atom and volumes by 1.7% on average. Its competing phases and elements may have used any of our builds. Put on one zero, their energies agreed within 0.13 meV per atom in nine of ten, but about one magnetic run in fifty ended in another state."}}, "run_times": {"relaxation_and_ground_state": ["The learned potential PET-MAD, first guess at the structure, which DFT may not use (16 atoms): 15 s on 4 vCPUs (AMD EPYC).", "r²SCAN+rVV10 single point, 2 runs (16 atoms): 4 s (16 k-points) and 9 s (3×3×3 k-mesh, spin-polarised) on 4 vCPUs (AMD EPYC).", "r²SCAN+rVV10 single point (16 atoms, 5×5×5 k-mesh): 10 s on 16 vCPUs (Intel Xeon).", "r²SCAN+rVV10 relaxation (16 atoms, 3×3×3 k-mesh, 5 steps): 6 s on 16 vCPUs (Intel Xeon).", "r²SCAN+rVV10 single point with band energies, 2 runs (16 atoms, 3×3×3 k-mesh): 10 s (bands at 28 k-points) and 11 s (bands at 55 k-points) on 16 vCPUs (Intel Xeon).", "r²SCAN+rVV10 single point with band energies (16 atoms, 3×3×3 k-mesh, bands at 10 k-points): 19 s on 4 vCPUs (Intel Xeon).", "r²SCAN+rVV10+SOC single point with band energies (16 atoms, 16 k-points, bands at 10 k-points): 11 s on 16 vCPUs (Intel Xeon).", "Together these used 16 vCPU-minutes."]}}